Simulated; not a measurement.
{"formula": "Ba2RhRuO6", "space_group": "C2/m", "property": "band gap", "method": {"name": "HSE06, without phonons or spin–orbit coupling", "program": "dft", "known_error": "In our one test on a magnet of a 4d or 5d metal HSE06's gap was about 2 eV wider than the measured one, and in 44 magnetic insulators of 3d metals it missed by 0.7 eV on average."}, "notes": ["The least direct gap is taken within one spin.", "Coordinates of k are in the reciprocal axes of the conventional cell.", "The remaining notes are on the crystal's structure and ground state.", "Without a U, r²SCAN can turn an insulating oxide or halide with moments into a metal.", "r²SCAN can give a metal moments that are too large, or that the real one lacks, and can choose the wrong order."], "caution": "Some of these results are doubtful; see the notes after them.", "structure": {"cell": {"a": 9.84, "b": 5.678, "c": 5.701, "beta": 125.38}, "sites": [["Ba", "4i", 0.2502, 0, 0.7501], ["Rh", "2a", 0, 0, 0], ["Ru", "2d", 0, 0.5, 0.5], ["O", "4i", 0.2551, 0, 0.2295], ["O", "8j", 0.0134, 0.2548, 0.2687]], "relaxed_in": "r²SCAN", "starting_structure": "a calculated one from the Alexandria database"}, "values": {"band_gap_eV": 0.83, "gap_type": "indirect", "valence_top_at": "Γ", "conduction_bottom_at": "zone-boundary point k = (1, 0, 0)", "least_direct_gap_eV": 0.87, "least_direct_gap_at": "Γ"}, "ground_state": {"method": "r²SCAN", "program": "dft", "energy_above_hull_meV_per_atom": 45, "band_gap_eV": 0.0, "magnetic_order": "ferromagnetic"}, "notes_on_the_results": {"notes": ["Both edges belong to the majority spin.", "HSE06 can hold up moments and open a false gap in a compound of a 4d or 5d metal that is really a metal, as many ruthenates and molybdates are.", "The structure was relaxed as a metal's, since r²SCAN leaves it no gap.", "The remaining notes are on the crystal's structure and ground state.", "The ground state leaves out spin–orbit coupling, which is strong on Ru, and can change or remove the moments, and with them the order and any gap."]}, "run_times": {"this_property": ["HSE06 single point with band energies, 3 runs (10 atoms, 5×5×5 k-mesh, spin-polarised): from 31 s (bands at 5 k-points) to 72 s (bands at 8 k-points) on 16 vCPUs, summing to 2.7 min.", "PBEsol+U single point, 6 runs (10 atoms, 3×3×3 k-mesh, spin-polarised): 6 to 8 s each on 4 vCPUs (Intel Xeon), summing to 42 s.", "PBEsol+U search for the lowest filling of the orbitals (10 atoms, 3×3×3 k-mesh, spin-polarised, light settings): 33 s on 4 vCPUs (Intel Xeon).", "Together these used 48 vCPU-minutes."]}}